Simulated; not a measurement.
{"film": "amorphous InGaZnO₄ of low density (5.24 g/cm³)", "defect": "one H in an oxygen vacancy", "series": "Single H atoms in oxygen vacancies in amorphous InGaZnO₄ of low density (5.24 g/cm³), from site to site", "method": "Plane-wave PAW DFT in our DFT code, at the one k-point (¼, ¼, ¼) and at the film's own fixed lattice. r²SCAN found the structures, with the middle of a smooth cutoff at 330 eV in the searches and then at 540 eV. HSE06, DD-PBE0 and HISS are single points at those structures, at 510 eV. DD-PBE0 has 1/ε∞ = 0.307 of exact exchange, by the film's calculated ε∞, and HISS is a double range-separated hybrid. An even number of electrons was relaxed without spin, and then tested for a lower magnetic state in r²SCAN, but in the hybrids only at saddles with a narrow gap. \"HSE06, relaxed\" is no single point, but has each structure converged again in HSE06. At each charge DFT relaxed starting structures about the site, and for a full shell that stayed there a learned potential proposed more. The lowest form at the site was taken, which needn't be the lowest in the cell. Where hops were searched, it then settled, step by step, into any lower minimum that it reaches with its electrons kept, either over less than 0.2 eV or, if that minimum is no hop away, by a way no higher than its lowest hop. Values are for the settled form unless they say otherwise. Only forms with the H on metal were searched, and a hydroxyl beside trapped electrons may lie lower. Further electrons count as the defect's if a metal within 4.2 Å of the H has a good share of them, so their trap may be a new bond beside it. Some starts at −1 moved metals or an O by 1 to 3 Å to make room for one, and how fast such a form arises is unknown. The learned potential followed up only the first round of those starts, and only where that gave a new or lower form. A formation energy has the Fermi level at the conduction edge, counts O from ½O₂ and H from ½H₂ at rest, and has Kumagai and Oba's correction for a charge's images. A level (q/q′) is the Fermi level at which those charges tie. Levels are counted from the same method's conduction edge in the perfect cell, with its atoms at rest, so a negative one is in the gap and a positive one in the band. That edge is at Γ, from a 2×2×2 mesh. Electrons that spread over more than a quarter of the atoms are the band's, and give no value. Atoms' shares and charges, lengths and harmonic wavenumbers are r²SCAN's. A free energy adds the ideal gas and three modes for each atom that comes or goes, and no other change in the film's vibrations or edges. To see whether the glass itself had relaxed, each full shell's form was undone, with any missing O put back in the best of up to 25 holes. A form one hop away wasn't, and may include such a gain. It's the end of one of the lowest few hops, and others may end lower. In, Ga and Zn count as bonded to O within 2.65, 2.35 and 2.5 Å, and to H within 2.45, 2.2 and 2.25. A bond to O is broken or made if it passes that by 0.15 Å on both sides. Coordinates are in Å from the O, the vacant site, the H or the middle of two H.", "film's_making": "The film is modelled by 8 cubic, periodic and stoichiometric cells of 168 atoms, with no surface and no hydrogen of their own. A learned potential cooled each from a melt, at 10 K/ps from 1,900 to 700 K, in a swollen box that it then released, which left it less dense, with wider voids. r²SCAN relaxed the cells to zero pressure, though a cube keeps a shear stress of about 1 GPa, and aged them: it put a vacancy (neutral, and +2) or a proton at each O, or a hydride beside each metal atom, relaxed, undid that and relaxed again, and kept any form that was over 0.04 eV lower with no O–O or metal–metal bond. A wider search can still find lower ones. A sputtered or ALD film isn't made so, and its structure may differ.", "known_errors": "At 34 sites r²SCAN's search was repeated with twice the effort and another seed. Of their 60 forms, 49 kept their energy within 0.05 eV. Seven came out lower, by up to 0.4 eV (about 30% of r²SCAN's gap), and four higher, by up to 0.75. Forms in five compositions were relaxed again in cells eight times as large, in r²SCAN at the lower cutoff and with no new search. Some bare vacancies then gave their electrons to the band, and fell by 0.4 to 1.5 eV (30% of r²SCAN's gap or more), so the small cell can hold forms that a film wouldn't. They were all three neutral ones whose filled level lay within 0.3 eV of the conduction edge, three of 13 from there to 0.7, and seven of nine at +1 within 0.6, but none of 13 deeper forms. With electrons kept at the defect, 39 levels moved by 0.05 eV (root mean square; 4% of that gap), and 81 formation energies by 0.06, but 20 others, in which more than five atoms move over 0.5 Å, by 0.18 (15%). At the same structures, 16 r²SCAN levels differed in VASP by 0.04 eV, and 40 formation energies by 0.07 (root mean squares; 3 and 5% of the gap). From each method's conduction edge, 29 levels lay on average 0.57 eV higher in r²SCAN than in the RPA with G₀W₀'s edge, and 0.40 higher in HSE06 (19 and 14% of G₀W₀'s gap). DD-PBE0's and HISS's differed from the RPA's by 2 and 5% of it (root mean squares), though their gaps are 17% wider. Those tests were made before starts that rearrange the film were added at −1. With about twice the starts, that form's energy then stayed within 0.05 eV at 11 of 16 sites, fell at two, by up to 0.7 eV (about half of r²SCAN's gap), and rose at three, by up to 0.5. In cells eight times as large, 20 forms with two electrons trapped beside one H were relaxed again too. Five of the nine whose filled level lay over r²SCAN's conduction edge or within 0.3 eV of it gave them to the band, but none of 11 deeper ones. With their electrons kept, their levels moved by 0.05 eV (root mean square; 3% of r²SCAN's gap). ", "lab_check": "We found no measured thermodynamic level or formation energy of this defect in an amorphous film, so those and their trends with composition are unchecked. In crystalline ZnO, r²SCAN makes H on an O site a shallow donor, as is observed. Five of hydrogen's harmonic wavenumbers in crystalline ZnO and In₂O₃ were 5.3% from measured ones in r²SCAN (root mean square, with the stretches' anharmonicity taken out), which just misses our bar of 5%. This defect's two were 8% low and 5% high. HSE06's gap of amorphous InGaZnO₄ is 21% under measured ones, and DD-PBE0's and HISS's are 8 to 9% over.", "cell": {"atoms": "In24 Ga24 Zn24 O96", "side_Å": 13.11, "film's_density_g/cm³": 5.24}, "site": "cell 2, site 117 (In2Zn2), an O that was chosen at random, apart from its cell's others", "that_O_in_the_perfect_film": {"its_metals_(and_how_many_O_each_has)": "Zn at 1.99 Å (4 O), Zn at 2.00 Å (4 O), In at 2.05 Å (5 O), In at 2.16 Å (6 O)", "Bader_charge_e": -1.29, "electron's_potential_energy_over_the_mean_at_O_eV": -0.17, "atoms_within_3.5_Å_xyz": "O 0.00 0.00 0.00; Zn -1.19 -0.62 -1.47; Zn 1.82 -0.50 -0.68; In 0.13 1.70 1.13; In -0.29 -1.69 1.31; O 1.92 -1.78 0.78; O -1.54 -2.27 -0.35; O 1.40 0.11 -2.50; O -1.26 1.05 -2.55; O -1.85 1.27 2.21; O 2.01 2.42 0.58; O -1.15 3.07 0.28; O 0.50 -1.02 3.11; Ga 0.46 1.67 -2.92"}, "cell's_gap_eV": {"r²SCAN": 1.27, "HSE06": 2.42, "DD-PBE0": 3.67, "HISS": 3.29, "HSE06, relaxed": 2.49}, "calculated_static_permittivity_in_the_correction": 10.0, "charges": [{"charge": "+1", "starting_structures": "28", "hydrogen_is": "H on metal", "hydrogen": [{"nearest_O_Å": 2.651, "its_metals": "Zn at 1.65 Å (3 O), In at 1.94 Å (5 O)", "Bader_charge_e": -0.42}], "from_the_chosen_site_Å": 0.49, "film's_change": {"furthest_move": "In by 2.56 Å", "move_over_0.5_Å": "1 In, 5 O and 1 Zn", "bonds_broken": "2 In–O, 1 Ga–O and 4 Zn–O", "bonds_made": "4 In–O, 1 Ga–O and 3 Zn–O"}, "H's_wavenumbers_cm⁻¹": [1418, 1143, 532], "of_which_the_images'_correction_in_r²SCAN_eV": 0.14, "a_lower_form_one_hop_away": {"hop": "from H on metal to a hydroxyl", "barrier_in_r²SCAN_eV": 1.56}, "to_add_for_a_free_energy_eV": {"note": "Those two gases can't be in equilibrium together. In H₂, water sets a far lower potential for O, which wasn't calculated."}}, {"charge": "0", "starting_structures": "9, of which 2 trapped their charge elsewhere in the film and 6 gave electrons to the conduction band", "hydrogen_is": "H on metal", "hydrogen": [{"nearest_O_Å": 2.441, "its_metals": "In at 1.78 Å (4 O), Zn at 1.88 Å (4 O)", "Bader_charge_e": -0.45}], "trapped_electrons": {"of_the_highest_filled_level": "Ga with 3 O has 22% (and gains 0.44 e), Zn with 3 O has 18% (and gains 0.27 e)", "closest_of_those_metals": "Ga–Zn at 2.66 Å, against 4.55 in the perfect film"}, "from_the_chosen_site_Å": 0.52, "film's_change": {"furthest_move": "Ga by 1.74 Å", "move_over_0.5_Å": "1 Ga, 1 O and 1 Zn", "bonds_broken": "1 Ga–O and 1 Zn–O", "bonds_made": "2 Zn–O"}, "trapped_electrons'_Kohn–Sham_level_eV": {"r²SCAN": -0.16, "HSE06": -0.76, "DD-PBE0": -1.88, "HISS": -1.38, "HSE06, relaxed": -0.84}}, {"charge": "−1", "starting_structures": "73, of which 46 gave electrons to the conduction band, 4 trapped their charge elsewhere in the film and 1 went to another place or bonding", "hydrogen_is": "H on metal", "hydrogen": [{"nearest_O_Å": 2.559, "its_metals": "Zn at 1.62 Å (3 O), Zn at 1.77 Å (4 O)", "Bader_charge_e": -0.44}], "trapped_electrons": {"of_the_highest_filled_level": "In with 4 O has 26% (and gains 0.79 e), In with 5 O has 11% (and gains 0.32 e)"}, "from_the_chosen_site_Å": 2.62, "film's_change": {"furthest_move": "Zn by 0.66 Å", "move_over_0.5_Å": "1 Zn", "bonds_broken": "1 Zn–O", "bonds_made": "1 Ga–O and 1 Zn–O"}, "H's_wavenumbers_cm⁻¹": [1564, 1009, 680], "trapped_electrons'_Kohn–Sham_level_eV": {"r²SCAN": -0.36, "HSE06": -0.97, "DD-PBE0": -2.04, "HISS": -1.5, "HSE06, relaxed": -1.05}, "of_which_the_images'_correction_in_r²SCAN_eV": 0.11, "to_add_for_a_free_energy_eV": {"for its H, against 0.05 bar of H₂": {"100 °C": 0.32}, "note": "Those two gases can't be in equilibrium together. In H₂, water sets a far lower potential for O, which wasn't calculated."}}], "level_(+1/−1)_from_the_conduction_edge_eV": {"r²SCAN": 0.65, "HSE06": 0.36, "DD-PBE0": -0.19, "HISS": -0.07, "HSE06, relaxed": 0.31}, "that_level_with_the_lower_forms_one_hop_away_eV": {"r²SCAN": 0.74, "HSE06": 0.56, "DD-PBE0": 0.04, "HISS": 0.19, "HSE06, relaxed": 0.5}, "stable_charge_at_the_conduction_edge,_before_any_hop": {"r²SCAN": "+1", "HSE06": "+1", "DD-PBE0": "−1", "HISS": "−1", "HSE06, relaxed": "+1"}, "those_methods_agree_on_it": false, "formation_energy_of_this_site's_vacancy_with_no_H,_before_any_settling_elsewhere,_by_charge_eV": {"+2": {"r²SCAN": 3.27, "HSE06": 3.66, "DD-PBE0": 4.89, "HISS": 4.97, "HSE06, relaxed": 3.75}, "0": {"r²SCAN": 3.43, "HSE06": 3.21, "DD-PBE0": 3.34, "HISS": 3.64, "HSE06, relaxed": 3.2}}, "energy_of_filling_it_from_H₂,_for_each_H,_with_electrons_at_the_conduction_edge_eV": {"from charge 0 to +1": {"r²SCAN": -0.45, "HSE06": -0.02, "DD-PBE0": 0.54, "HISS": 0.44, "HSE06, relaxed": 0.04}, "from charge +2 to +1": {"r²SCAN": -0.28, "HSE06": -0.47, "DD-PBE0": -1.01, "HISS": -0.89, "HSE06, relaxed": -0.51}}, "notes": ["At charge +1, the film doesn't go back once the defect is undone, but in r²SCAN stays 0.41 eV over where it began.", "At charge 0, in r²SCAN, the highest filled level lies over the conduction edge or within 0.6 eV of it, so in a larger cell the band may take its electrons.", "At charge 0, the form given is a separate and much higher structure, and not the lowest charge's form with one electron fewer, so no level is taken from it.", "In DD-PBE0 and HISS, the other charge is the stable one after that hop."], "note_on_the_runs": "A run of rough relaxations has up to four, with the time of all and the steps of the longest.", "run_times": ["rough r²SCAN relaxations of a search, in our DFT code, 13 runs (168 atoms): 54 to 357 s each on 8 vCPUs (AMD EPYC, Intel Xeon).", "relaxations with a learned potential, and not DFT, 2 runs (168 atoms): 7 to 8 s each on one shared H100.", "rough r²SCAN relaxations of a search, in our DFT code, 44 runs (168 atoms): 62 to 2,553 s each on 4 vCPUs (AMD EPYC, AMD EPYC 9755, Intel Xeon).", "r²SCAN relaxation and single point, in our DFT code, 5 runs (168 atoms): 263 to 1,259 s each on 8 vCPUs (AMD EPYC 9755, Intel Xeon).", "single points in HSE06, DD-PBE0, HISS, with the search for lower states, in our DFT code, 3 runs (168 atoms): 43 to 154 s each on one H100.", "HSE06 relaxation and single point, in our DFT code, 3 runs (168 atoms): 25 to 80 s each on one H100.", "r²SCAN force constants by finite differences, in our DFT code, 3 runs (168 atoms): 257 to 570 s each on 8 vCPUs (AMD EPYC, AMD EPYC 9755, Intel Xeon).", "the molecule O₂ in each method, in our DFT code (2 atoms): 46 s on one H200.", "the molecule H₂ in each method, in our DFT code (2 atoms): 47 s on one H200.", "single points in HSE06, DD-PBE0, HISS, with the search for lower states, in our DFT code (168 atoms): 43 s on one H200.", "HSE06 relaxation and single point, in our DFT code (168 atoms): 28 s on one H200.", "single points in r²SCAN, HSE06, DD-PBE0, HISS, with the search for lower states, in our DFT code (168 atoms): 124 s on one H200.", "single points in HSE06, with the search for lower states, in our DFT code (168 atoms): 39 s on one H200."]}